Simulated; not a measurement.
{"formula": "Na4InRh3O8", "space_group": "R-3m", "property": "Bader charges", "method": {"name": "r²SCAN, with Bader's analysis of the density", "program": "our DFT code", "known_error": "In our tests on over 100 crystals, our DFT code's and VASP's mean charges of an element differed by 0.01 e in the median, and by about 0.3 e at most, in perchlorates, where our DFT code's match a calculation with all the electrons."}, "notes": ["Sites are numbered by element in the order of the structure's list, and are given only where an element's atoms differ by 0.05 e or more.", "A Bader charge is not an oxidation state: in a salt it's usually smaller, and in an alloy it also counts how the atoms share the space.", "Our own script averages the atoms' charges, and gives any maximum of the density on a bond between two like atoms of a non-metal or metalloid to those atoms.", "The remaining notes are on the crystal's structure and ground state.", "The gap of an oxide of Zn, Cd, In or tetravalent Sn in r²SCAN is often half the real one."], "values": {"mean_charges_e": {"Na": 0.87, "In": 1.87, "Rh": 1.28, "O": -1.15}, "charges_of_unlike_sites_e": {"O1": -1.07, "O2": -1.17}, "mean_basin_volumes_Å3": {"Na": 7.6, "In": 11.5, "Rh": 12.5, "O": 12.3}}, "structure": {"cell": {"a": 6.278, "c": 15.659}, "sites": [["Na", "3a", 0, 0, 0], ["Na", "9e", 0.5, 0, 0], ["In", "3b", 0, 0, 0.5], ["Rh", "9d", 0.5, 0, 0.5], ["O", "6c", 0, 0, 0.2319], ["O", "18h", 0.1608, 0.8392, 0.0972]], "relaxed_in": "r²SCAN", "starting_structure": "a calculated one from the Alexandria database"}, "ground_state": {"method": "r²SCAN", "program": "our DFT code", "energy_above_hull_meV_per_atom": 15, "magnetic_order": "none"}, "run_times": {"this_property": ["Our DFT code, r²SCAN single point with Bader charges (16 atoms, 6×6×6 k-mesh): 23 s on 4 vCPUs (Intel Xeon)."]}}